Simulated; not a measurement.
{"formula": "Sc2Mo4Si5", "space_group": "Ibam", "property": "electric field gradients and quadrupole couplings", "method": {"name": "r²SCAN", "program": "dft", "known_error": "In our tests on 74 crystals, 83 quadrupole couplings of various elements lay typically 10% from the measured ones, and within 25% four times in five, though small ones can be far off."}, "notes": ["The gradients are for atoms at rest. Vzz is the tensor's principal value of largest size. A coupling is the size of eQVzz/h, for the isotope's tabulated quadrupole moment Q (Stone, IAEA, INDC(NDS)-0833, 2021). A site's number counts its element's sites in the structure's order."], "caution": "Some of these results are doubtful; see the notes after them.", "structure": {"cell": {"a": 7.825, "b": 16.678, "c": 5.116}, "sites": [["Sc", "8j", 0.1201, 0.1422, 0], ["Mo", "8g", 0, 0.3092, 0.25], ["Mo", "8j", 0.2468, 0.4381, 0], ["Si", "4a", 0, 0, 0.25], ["Si", "8j", 0.0786, 0.5623, 0], ["Si", "8j", 0.2044, 0.7897, 0]], "relaxed_in": "r²SCAN", "starting_structure": "a guess, made by putting other elements into another crystal's structure, and relaxing or resizing it with learned potentials"}, "values": {"sites": {"Sc": {"Vzz_1e21_V_per_m2": -1.07, "asymmetry": 0.88, "Vzz_axis": "along c", "isotope": "45Sc", "quadrupole_coupling_size_MHz": 5.67, "highest_NQR_line_MHz": 1.11}, "Mo1": {"Vzz_1e21_V_per_m2": -6.2, "asymmetry": 0.7, "isotope": "95Mo", "quadrupole_coupling_size_MHz": 3.3, "highest_NQR_line_MHz": 0.916}, "Mo2": {"Vzz_1e21_V_per_m2": -10.4, "asymmetry": 0.72, "isotope": "95Mo", "quadrupole_coupling_size_MHz": 5.55, "highest_NQR_line_MHz": 1.54}, "Si1": {"Vzz_1e21_V_per_m2": 3.71, "asymmetry": 0.91}, "Si2": {"Vzz_1e21_V_per_m2": -4.76, "asymmetry": 0.86}, "Si3": {"Vzz_1e21_V_per_m2": 3.3, "asymmetry": 0.97}}}, "ground_state": {"method": "r²SCAN", "program": "dft", "energy_above_hull_meV_per_atom": 33, "magnetic_order": "none"}, "notes_on_the_results": {"notes": ["At Mo1, Mo2, Si1, Si2 and Si3, a coarser mesh of k-points may change the gradient by up to a quarter, or by 0.04 × 10²¹ V/m² where it is small.", "Where the asymmetry is near 1, Vzz's sign and axis say little."]}, "run_times": {"this_property": ["r²SCAN single point with electric field gradients, 2 runs (22 atoms): 22 s (320 k-points) and 32 s (648 k-points) on 16 vCPUs (Intel Xeon)."]}}